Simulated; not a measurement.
{"property": "XPS core-level shifts at a defect", "host": "α-Al₂O₃", "formula": "Al2O3", "space_group": "R-3c", "defect": "Ga on a site of Al next to N on a site of O", "symbol": "Ga_Al–N_O(-1)", "charge": -1, "series": ["Core-level shifts of Ga in α-Al₂O₃", "Core-level shifts of N in α-Al₂O₃", "Core-level shifts of the host's atoms around a guest on a site of Al next to N on a site of O in α-Al₂O₃"], "method": "Every value is calculated by DFT, and not measured, in the plane-wave PAW program VASP 6.6.1. The cell has 190 sites, on a lattice from r²SCAN in our DFT code, with one mean-value k-point, a cutoff of 410 eV, a finer grid for the density than usual and the PAW files Al_GW, Ga_d_GW, N and O. The start is the lowest state of this charge in an earlier search of many sites, shapes and spins, in r²SCAN and HSE06. Its relaxation is in the meta-GGA r²SCAN, as a closed shell. That state's bonds, charges and core levels are used to choose at most three atoms, within 5.5 Å of the defect. On that structure, r²SCAN, the screened hybrid HSE06 and the GGA PBEsol give each one's binding energy as the difference of two total energies (ΔSCF), without and with a whole core hole. Its electron leaves the cell, the valence electrons relax, and the atoms and the other core electrons are held. The hole has no spin, and there is no spin–orbit coupling. Such an energy holds a constant of the PAW file, so only its shift is given, from a reference in the same supercell. Our own code aligns each cell with the perfect one by its far atoms' core levels, and takes out the potential of a charged defect's images, as Kumagai and Oba's point charges (Phys. Rev. B 89, 195205) in the crystal's calculated static permittivity. Bader charges are from critic2, with the smooth valence density summed in the whole density's basins, so they can differ from all-electron ones. The warm-ups start from neutral atoms' density, which in a charged cell draws a harmless warning from VASP's mixer (BRMIX).", "definitions": "A positive shift is to a higher binding energy. It's that between two peaks of one sample, with one Fermi level, in the limit of few defects. A defect that moves the Fermi level also moves all the peaks together, which isn't counted. A charged defect's own potential is counted, with no screening by free carriers or by a nearby defect of the other sign. The initial-state part is from the Kohn–Sham core level in the ground state, and the screening part is the rest, which is negative where the electrons screen the hole better than at the reference. The final state is the one that an SCF with a closed shell reached, and there are no satellites, widths or intensities. Few atoms lie beside a dilute defect, so a shift doesn't show that its peak could be seen. A small v is a vacancy.", "lab_check": "This method missed its lab check, whose mark was a mean miss of 25%. On 36 shifts of a host's atom with one or two known bonds changed, r²SCAN's mean miss was 0.63 eV, or 56% of the measured shifts' mean size (59% in HSE06 and 52% in PBEsol). Of the 34 that were measured at 0.3 eV or more, it gave 33 the right sign and 1 almost no shift, but it gave the smaller shift of Si–H in silicon the wrong sign. All are lines of O, C, Si, Ge or As, so no metal's line was checked, and none was measured at a lone defect in a bulk crystal. They are of the same bond at a surface, at an interface or in a film, where its strain, screening and charge differ. Our shift was too large in 13 of the 14 where our defect was charged (mostly O–H), and too small in 15 of the 22 where it was neutral. On 6 shifts between two forms of a guest, mostly in heavily doped or implanted samples, r²SCAN's mean miss was 2.55 eV (89%), with every sign right. Most of that miss is from two shifts in SiO₂ between forms of opposite charge, which it made about 2.5 times too large.", "known_error": "In our tests in r²SCAN, a cell about twice as large moved 35 shifts at 16 charged defects by a mean 0.02 eV (1.5% of their mean size) and at most 0.08, and 12 shifts at 6 neutral ones by a mean 0.04 eV (6%) and at most 0.15, at a deep defect in silicon. A cutoff of 600 eV with harder PAW files for the light elements moved 20 shifts by a mean 0.01 eV (0.7%). Like atoms' core levels in the perfect cells differ by up to 0.04 eV, and mostly by under 0.01, so a shift of under 0.1 eV means little. Searching 61 defects again, with three times the random moves, found a lower state at 7 of their 183 stable charges (4%).", "notes": ["In our tests on a few gas molecules, the frozen core of this PAW file for Al put two Al 2p shifts a mean 0.15 eV (12%) off all-electron ΔSCF's in PySCF."], "lines": [{"line": "Ga 2p", "atom": "Ga1", "which": "the defect's own Ga", "neighbours_in_r²SCAN": "1 N at 1.83 Å and 5 O at 1.92 to 2.13 Å", "Bader_charge_in_r²SCAN_e": 1.88, "against": "the line of Ga_Al(0) in the same crystal", "shift_eV": {"r²SCAN": -1.06, "HSE06": -1.06, "PBEsol": -1.01}, "agreement_between_methods": "The three methods agree on the sign. They span 0.05 eV, or 5% of their mean size.", "parts_in_r²SCAN_eV": {"initial_state": -0.9, "screening": -0.16}, "alignment_and_images_included_in_r²SCAN_eV": -0.34, "reference_sites_in_r²SCAN": [{"neighbours": "6 O at 1.90 to 2.05 Å", "Bader_charge_e": 1.98}]}, {"line": "N 1s", "atom": "N2", "which": "the defect's own N", "neighbours_in_r²SCAN": "3 Al at 1.82 to 1.90 Å and 1 Ga at 1.83 Å", "Bader_charge_in_r²SCAN_e": -2.11, "against": "the line of N_O(-1) in the same crystal", "shift_eV": {"r²SCAN": 0.37, "HSE06": 0.37, "PBEsol": 0.37}, "agreement_between_methods": "The three methods agree on the sign. They span 0.00 eV, or 0% of their mean size.", "parts_in_r²SCAN_eV": {"initial_state": 0.55, "screening": -0.18}, "alignment_and_images_included_in_r²SCAN_eV": 0.02, "reference_sites_in_r²SCAN": [{"neighbours": "4 Al at 1.82 to 1.89 Å", "Bader_charge_e": -2.34}]}, {"line": "Al 2p", "atom": "Al3", "which": "the Al whose bonds the defect changes most, or one of several such, which is on or near a site of its own, 1.8 Å from the nearest part of the defect", "neighbours_in_r²SCAN": "1 N at 1.82 Å and 5 O at 1.87 to 2.02 Å", "Bader_charge_in_r²SCAN_e": 2.5, "against": "the line of Al in the perfect crystal", "shift_eV": {"r²SCAN": -1.12, "HSE06": -1.11, "PBEsol": -1.07}, "agreement_between_methods": "The three methods agree on the sign. They span 0.05 eV, or 5% of their mean size.", "parts_in_r²SCAN_eV": {"initial_state": -1.01, "screening": -0.11}, "alignment_and_images_included_in_r²SCAN_eV": -0.32, "reference_sites_in_r²SCAN": [{"neighbours": "6 O at 1.86 to 1.97 Å", "Bader_charge_e": 2.52}]}], "structure_in_r²SCAN": {"shape": "One Ga lies on a 6-fold site of Al, with 1 N at 1.83 Å and 5 O at 1.92 to 2.13 Å. One N lies on a 4-fold site of O, with 3 Al at 1.82 to 1.90 Å and 1 Ga at 1.83 Å. Those two atoms are 1.83 Å apart.", "largest_force_eV_per_Å": 0.01, "triplet_above_the_closed_shell_at_this_structure_and_k_point_eV": 6.34, "nearest_and_most_shifted_atoms": {"columns": "atom, x, y and z (Å from the defect's middle), Bader charge (e), and initial-state shift (eV; Al 2p, Ga 2p, N 1s and O 1s) from its own site in the perfect crystal, or for one of the defect's own atoms from its reference", "rows": ["Ga1 0.364 0.760 0.355 +1.88 -0.90", "N2 -0.364 -0.760 -0.355 -2.11 +0.55", "Al3 -1.983 -0.577 -1.162 +2.50 -1.01", "Al4 0.358 -1.920 -1.651 +2.51 -0.95", "Al5 0.374 -1.910 0.958 +2.51 -0.97", "O6 -0.579 2.269 -0.364 -1.58 -0.26", "O7 2.139 0.931 -0.369 -1.59 -0.26", "O8 -1.112 0.840 1.883 -1.63 -0.60", "O9 1.139 2.084 1.836 -1.62 -0.44", "O10 1.144 -0.493 1.895 -1.63 -0.73", "O11 -0.342 -3.277 -0.342 -1.68 -0.70", "O12 1.901 -1.967 -0.356 -1.69 -0.67", "O13 -1.281 -1.853 -2.565 -1.69 -0.61", "O14 -1.278 -2.085 1.850 -1.69 -0.49", "Al15 0.394 0.798 3.103 +2.52 -0.47", "O16 1.339 -0.570 -2.540 -1.69 -0.44"]}, "references": {"Ga_Al(0)": "One Ga lies on a 6-fold site of Al, with 6 O at 1.90 to 2.05 Å.", "N_O(-1)": "One N lies on a 4-fold site of O, with 4 Al at 1.82 to 1.89 Å."}, "primitive_cell_Å": ["-4.7596 0.0000 0.0000", "2.3798 -4.1219 0.0000", "-2.3798 1.3740 4.3321"], "supercell_matrix": [[-2, -3, -1], [0, 2, -1], [3, 0, -1]], "nearest_image_Å": 12.7}, "run_times": ["r²SCAN relaxation in VASP, with core levels and a triplet's single point, 3 runs (190 atoms): 518 to 696 s each on 16 vCPUs (AMD EPYC, Intel Xeon).", "r²SCAN relaxation of the perfect cell in VASP, with core levels (190 atoms): 185 s on 16 vCPUs (Intel Xeon).", "r²SCAN single point in VASP, and its Bader charges in critic2, 4 runs (190 atoms): 443 to 502 s each on 16 vCPUs (AMD EPYC).", "r²SCAN single points without a core hole and with each, in VASP, from a semilocal warm-up, 5 runs (190 atoms): 357 to 756 s each on 16 vCPUs (AMD EPYC, Intel Xeon).", "HSE06 single point without a core hole, in VASP, from a semilocal warm-up, 4 runs (190 atoms): 898 to 1,289 s each on 16 vCPUs (AMD EPYC, Intel Xeon).", "HSE06 single point with a core hole, in VASP, from a semilocal warm-up, 7 runs (190 atoms): 947 to 1,486 s each on 16 vCPUs (AMD EPYC, Intel Xeon).", "PBEsol single points without a core hole and with each, in VASP, from a semilocal warm-up, 5 runs (190 atoms): 172 to 416 s each on 16 vCPUs (AMD EPYC, Intel Xeon).", "PBEsol single point without a core hole, in VASP, from a semilocal warm-up (190 atoms): 137 s on 16 vCPUs (AMD EPYC)."]}